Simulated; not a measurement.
{"formula": "Ca2La2Ir", "space_group": "P4/mmm", "property": "orbital make-up of the electronic states", "method": {"name": "r²SCAN, with Löwdin's projections of the states", "program": "our DFT code", "known_error": "In our tests on 61 crystals, our DFT code and VASP agreed within 0.05 eV on a centre and 1 point on a share nine times in ten, but another choice of orbitals often changes a share by 10 to 60% of itself, and typically moves a centre by 0.1 eV, or by 0.3 for an early metal's d and 0.7 for a metal's p."}, "notes": ["Our DFT code projects the states on free atoms' orbitals, made orthogonal by Löwdin's method, and our own script averages over energy, so counts and shares are approximate.", "A shell's centre is the mean energy of the middle 80% of its filled states, over all its element's atoms, and its marks are the means around their 10% and 90% points. Its count includes its share of the bonds, so a formally empty shell has one too.", "Energies are from the Fermi level, and states are counted down to −12 eV, or −17 for La 5d. A shell may have gaps between its marks, so its centre is a mean and needn't be a level. Weight in a distant band can pull a mark far out, and the centre too.", "Densities of states are of both spins, and are converged to about 5%, except beside narrow peaks and in dips. Those at the Fermi level are averaged over about 0.1 eV, so beside a steep edge they take in its tail.", "The rest of the states lies in shells that aren't named, such as most elements' outer s, or in no orbital, as between the atoms. Most metals' empty p shells aren't projected on, so their neighbours' counts and shares take in part of that weight.", "The empty d shell of Ca is projected on for the shares, and not for the counts.", "The d shells of Ca and La are wide enough to take in part of the neighbours' states, so their weight in the filled states and at the Fermi level can be too high.", "The f shell of La is empty in the free atom, so its count is mixed in from other states, and its weight in the filled states and at the Fermi level depends much on the projection.", "These states are calculated without spin–orbit coupling, which would split Ir 5d."], "values": {"filled_shells": {"La 5d": {"electrons_per_atom": 2.3, "centre_eV": -1.73, "lower_mark_eV": -3.5, "upper_mark_eV": -0.3}, "La 4f": {"electrons_per_atom": 0.2, "centre_eV": -2.04, "lower_mark_eV": -3.2, "upper_mark_eV": -0.3}, "Ir 5d": {"electrons_per_atom": 8.1, "centre_eV": -2.86, "lower_mark_eV": -3.4, "upper_mark_eV": -2.0}}, "states_at_the_fermi_level_per_eV_per_atom": 0.74, "mean_states_per_eV_per_atom_in_ranges_from_the_fermi_level": {"−1.5 to 0 eV": 0.67, "−0.3 to 0 eV": 0.62, "0 to 0.3 eV": 0.97, "0 to 1.5 eV": 1.4}, "shares_at_the_fermi_level_percent": {"La 5d": 53, "Ca 3d": 22, "La 4f": 4, "Ir 5d": 3, "the rest": 17}, "states_at_the_fermi_level_per_eV_per_atom_of_its_element": {"Ca 3d": 0.41, "La 5d": 0.98, "La 4f": 0.072, "Ir 5d": 0.12}}, "structure": {"cell": {"a": 5.61, "c": 5.886}, "sites": [["Ca", "1a", 0, 0, 0], ["Ca", "1c", 0.5, 0.5, 0], ["La", "2e", 0, 0.5, 0.5], ["Ir", "1b", 0, 0, 0.5]], "relaxed_in": "r²SCAN", "starting_structure": "a calculated one from the Alexandria database"}, "ground_state": {"method": "r²SCAN", "program": "our DFT code", "energy_above_hull_meV_per_atom": 33, "magnetic_order": "none"}, "notes_on_the_results": {"notes": ["Within 1.5 eV of the Fermi level the density of states, per eV and atom and averaged over about 0.1 eV, is highest (2.14) at +1.35 eV. Within 1.5 eV of the Fermi level it is lowest (0.31) at −1.45 eV."]}, "run_times": {"this_property": ["Our DFT code, r²SCAN single point with density of states, 2 runs (5 atoms, 294 k-points, 1,584-point k-mesh for the density of states): 41 to 45 s each on 4 vCPUs (AMD EPYC).", "Of these, the runs added for the analysis of the shells (methods run: r²SCAN) used 2.7 vCPU-minutes.", "Of these, the runs added for the analysis of the Fermi level (methods run: r²SCAN) used 3.0 vCPU-minutes.", "A calculation may also rest on runs that weren't added for it."]}}